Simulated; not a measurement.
{"formula": "Sc2Mo4Al3C3", "space_group": "Cmcm", "property": "Bader charges", "method": {"name": "r²SCAN, with Bader's analysis of the density", "program": "our DFT code", "known_error": "In our tests on over 100 crystals, our DFT code's and VASP's mean charges of an element differed by 0.01 e in the median, and by about 0.3 e at most, in perchlorates, where our DFT code's match a calculation with all the electrons."}, "notes": ["A Bader charge is not an oxidation state: in a salt it's usually smaller, and in an alloy it also counts how the atoms share the space.", "Our own script averages the atoms' charges, and gives any maximum of the density on a bond between two like atoms of a non-metal or metalloid to those atoms.", "Electrons between the atoms, as in an electride, count as an atom's unless the density has a maximum there."], "values": {"mean_charges_e": {"Sc": 1.59, "Mo": 0.35, "Al": 0.06, "C": -1.59}, "mean_basin_volumes_Å3": {"Sc": 10.9, "Mo": 16.5, "Al": 16.6, "C": 10.8}}, "structure": {"cell": {"a": 9.359, "b": 5.371, "c": 13.535}, "sites": [["Sc", "8f", 0, 0.3379, 0.1107], ["Mo", "16h", 0.1616, 0.1725, 0.5789], ["Al", "4c", 0, 0.8126, 0.25], ["Al", "8g", 0.2431, 0.0826, 0.25], ["C", "4a", 0, 0, 0], ["C", "8e", 0.3318, 0, 0]], "relaxed_in": "r²SCAN", "starting_structure": "a calculated one from the Materials Project"}, "ground_state": {"method": "r²SCAN", "program": "our DFT code", "energy_above_hull_meV_per_atom": 0, "magnetic_order": "none"}, "run_times": {"this_property": ["Our DFT code, r²SCAN single point with Bader charges (24 atoms, 288 k-points): 32 s on 16 vCPUs (AMD EPYC)."]}}